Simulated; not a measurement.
{"formula": "Tl3Np3GeS8", "space_group": "R-3m", "property": "a calculation that gave no result", "of": {"calculation": "an absorption spectrum", "settings": {"gap": "HSE06", "wavelength": 589, "thickness": 500}}, "method": {"name": "an absorption spectrum, for the crystal as relaxed in r²SCAN+rVV10", "program": "dft"}, "notes": ["The remaining notes are on the crystal's structure and ground state.", "A partly filled 5f shell has several states in r²SCAN, and a calculation can end in one that is up to 0.1 eV per atom above the lowest, with another gap and another ranking of the magnetic orders.", "The ground state's moments on neptunium are the spins alone, without the orbital moments that spin–orbit coupling brings. The real moments on neptunium, and their order, may be quite different, or they may vanish.", "The ground state leaves out spin–orbit coupling, which may narrow its gap.", "r²SCAN+rVV10 can choose the wrong magnetic order, or give one to a crystal that really has none."], "caution": "The crystal's structure or ground state is in some doubt; see the notes after the results.", "structure": {"cell": {"a": 8.051, "c": 22.003}, "sites": [["Tl", "9d", 0.5, 0, 0.5], ["Np", "9e", 0.5, 0, 0], ["Ge", "3a", 0, 0, 0], ["S", "6c", 0, 0, 0.2658], ["S", "18h", 0.167, 0.833, 0.6028]], "relaxed_in": "r²SCAN+rVV10", "starting_structure": "a calculated one from the Alexandria database"}, "ground_state": {"method": "r²SCAN+rVV10", "program": "dft", "energy_above_hull_meV_per_atom": 97, "magnetic_order": "ferromagnetic", "kind_of_order_is_decided_in_this_method": false}, "notes_on_the_results": {"notes": ["The electrons settled in another state when the spectrum was calculated.", "The remaining notes are on the crystal's structure and ground state.", "The magnetic order is undecided, since an order that lay near or below parallel spins in rougher runs has no final run on this structure.", "A distortion to a lower symmetry strains the crystal by up to 0.4% and shifts atoms by up to 0.05 Å, which is averaged out in the structure that is given.", "In r²SCAN+rVV10, a gap as narrow as this crystal's is often half the real one, or less."]}, "run_times": {"this_calculation": ["r²SCAN+rVV10 single point with independent-particle optics (30 atoms, 120 k-points, 1 k-point for the optics, 110 empty bands, spin-polarised): 36 min on 32 vCPUs (Intel Xeon)."]}}